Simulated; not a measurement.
{"formula": "ZnIn2Se3S", "space_group": "P1", "property": "Seebeck coefficient against doping and temperature", "of": {"carriers": "electrons"}, "method": {"name": "Boltzmann equation at a constant relaxation time, on HSE06's bands with spin–orbit coupling, as our own script fitted them to its levels and r²SCAN's", "program": "The DFT code and BoltzTraP2 26.3.1", "known_error": "In our only tests with gaps over 1 eV in r²SCAN, on three oxides and TiCoSb, whose gaps reach 2.2 eV, it fell short of all 14 measured coefficients, typically by a third."}, "notes": ["BoltzTraP2 interpolated the bands from 445 k-points that symmetry leaves distinct, and misses further points near the edges by about 1 meV.", "Each mass is that of one parabolic band with as many electrons and the same conductivity or Seebeck coefficient.", "The values without an axis are for grains of all orientations side by side. In so low a symmetry the axes are the conductivity's principal ones, which are found anew at each doping and temperature.", "While one sign of carrier conducts, the coefficient depends on how the relaxation time changes with energy, and not on its length. The second set of values has scattering in proportion to the density of states, which in doped crystals missed measurements by more, nearly always falling short, and sometimes had the wrong sign.", "The highest power factor is sought among the dopings of 10¹⁷ to 10²¹ per cm³ that give the coefficient the carriers' own sign, and leave the Fermi level within 0.5 eV of the gap.", "Doping only moves the Fermi level in the static crystal's bands, which is crude at 10²¹ per cm³. Phonon drag and polarons are left out, and whether the crystal can be so doped or so heated isn't calculated.", "The remaining notes are on the crystal's structure and ground state.", "The gap in r²SCAN+rVV10 is typically 20 to 30% too narrow, by our tests."], "caution": "Some of these results are doubtful; see the notes after them.", "structure": {"cell": {"a": 5.64, "b": 5.649, "c": 6.952, "alpha": 66.15, "beta": 66.18, "gamma": 89.61}, "sites": [["Zn", "1a", 0, 0, 0], ["In", "1a", 0.5071, 0.4895, 0.0034], ["In", "1a", 0.756, 0.2444, 0.5091], ["Se", "1a", 0.1366, 0.0735, 0.2685], ["Se", "1a", 0.3513, 0.8616, 0.7384], ["Se", "1a", 0.6067, 0.6475, 0.2692], ["S", "1a", 0.9011, 0.3707, 0.7541]], "relaxed_in": "r²SCAN+rVV10", "starting_structure": "a calculated one from the Open Quantum Materials Database"}, "values": {"net_doping_per_cm3": [1e+18, 1e+19, 1e+20, 1e+21], "seebeck_coefficient_microvolt_per_K": {"300 K": [-269, -104, -28, null], "600 K": [-359, -175, -55, null], "900 K": [-416, -226, -82, null]}, "seebeck_coefficient_with_scattering_by_density_of_states_microvolt_per_K": {"300 K": [-219, -67, -8, null], "600 K": [-304, -124, -18, null], "900 K": [-355, -167, -31, null]}, "seebeck_coefficient_by_axis_microvolt_per_K": {"best conducting": {"300 K": [-269, -104, -28, null], "600 K": [-360, -176, -56, null], "900 K": [-416, -226, -84, null]}, "second": {"300 K": [-269, -103, -28, null], "600 K": [-359, -175, -55, null], "900 K": [-415, -225, -82, null]}, "third": {"300 K": [-269, -103, -27, null], "600 K": [-359, -175, -55, null], "900 K": [-415, -225, -81, null]}}, "conductivity_over_relaxation_time_1e18_per_ohm_m_s": {"300 K": [0.16, 1.5, 11, null], "600 K": [0.15, 1.4, 11, null], "900 K": [0.14, 1.3, 10, null]}, "conductivity_over_relaxation_time_by_axis_1e18_per_ohm_m_s": {"best conducting": {"300 K": [0.17, 1.6, 12, null], "600 K": [0.16, 1.5, 12, null], "900 K": [0.15, 1.4, 12, null]}, "second": {"300 K": [0.16, 1.6, 11, null], "600 K": [0.15, 1.5, 11, null], "900 K": [0.14, 1.4, 11, null]}, "third": {"300 K": [0.13, 1.3, 9.3, null], "600 K": [0.12, 1.2, 9.1, null], "900 K": [0.12, 1.1, 8.8, null]}}, "fermi_level_above_the_conduction_band_bottom_eV": {"300 K": [-0.01, 0.09, 0.37, null], "600 K": [-0.08, 0.06, 0.37, null], "900 K": [-0.18, 0.02, 0.35, null]}, "conductivity_mass_in_electron_masses": {"300 K": [0.18, 0.19, 0.26, null], "600 K": [0.19, 0.2, 0.26, null], "900 K": [0.21, 0.22, 0.27, null]}, "seebeck_mass_in_electron_masses": {"300 K": [0.17, 0.17, 0.2, null], "600 K": [0.18, 0.18, 0.2, null], "900 K": [0.18, 0.18, 0.21, null]}, "highest_power_factor_over_relaxation_time_1e10_W_per_m_K2_s": {"300 K": 1.6, "600 K": 4.5, "900 K": 7.9}, "doping_at_that_power_factor_per_cm3": {"300 K": 6e+18, "600 K": 2e+19, "900 K": 3e+19}, "seebeck_coefficient_at_that_power_factor_microvolt_per_K": {"300 K": -131, "600 K": -136, "900 K": -139}, "gap_of_these_bands_eV": 1.95}, "ground_state": {"method": "r²SCAN+rVV10", "program": "dft", "energy_above_hull_meV_per_atom": 10, "magnetic_order": "none"}, "notes_on_the_results": {"notes": ["The bands are r²SCAN's, corrected by a fit to HSE06's own levels at 48 k-points. Near the edges the fit misses a point that is left out of it by about 2 meV, on average.", "The bands have a gap of 1.95 eV, against a gap of 1.51 eV in r²SCAN with spin–orbit coupling.", "Within 0.3 eV of their bottom, the conduction bands have minima at Γ (one valley).", "A null Seebeck coefficient at one doping is where the Fermi level would lie over 0.5 eV beyond the gap, which wasn't calculated."]}, "run_times": {"this_property": ["r²SCAN single point, 2 runs (7 atoms): 13 s (4×4×4 k-mesh) and 38 s (240 k-points) on 4 vCPUs (AMD EPYC).", "r²SCAN single point with band energies (7 atoms, 4×4×4 k-mesh, bands at 202 k-points): 14 s on 16 vCPUs (AMD EPYC).", "r²SCAN single point with band energies (7 atoms, 4×4×4 k-mesh, bands at 7 k-points): 14 s on 4 vCPUs (AMD EPYC).", "r²SCAN+SOC single point with band energies, 7 runs (7 atoms, 4×4×4 k-mesh): from 8 s (bands at 6 k-points) to 41 s (bands at 9 k-points) on 16 vCPUs, summing to 3.2 min.", "Gaussian-process model of a hybrid's correction to the bands, 3 runs: 2 to 3 s each on 4 vCPUs (Intel Xeon), summing to 7 s.", "HSE06+SOC single point with band energies, 2 runs (7 atoms, 3×3×3 k-mesh, light settings): 89 s (bands at 15 k-points) and 2.3 min (bands at 19 k-points) on 16 vCPUs.", "BoltzTraP2, band interpolation and Boltzmann transport (7 atoms, 10 bands, 445 irreducible k-points): 10 s on 4 vCPUs (Intel Xeon).", "BoltzTraP2, band interpolation and search for valleys (7 atoms, 10 bands, 445 irreducible k-points): 7 s on 4 vCPUs (Intel Xeon).", "Together these used 2.0 vCPU-hours."]}}